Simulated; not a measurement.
{"formula": "Li2BeF4", "space_group": "R-3", "property": "relaxed structure and ground state", "method": {"name": "BLYP", "program": "dft", "in_general": "The crystal is relaxed with density functional theory in a plane-wave PAW code, using BLYP, a GGA functional, with spin. DFT starts from a learned potential's guess (PET-MAD or PET-OMat) where that lies near the starting structure, and from the starting structure too where the guess goes far. A few collinear magnetic orders are tried wherever a moment survives, and the relaxation keeps the starting symmetry unless such an order lowers it. All this is at 0 K, for perfectly ordered crystals, without zero-point energy, spin–orbit coupling, a Hubbard U or long-range dispersion forces."}, "values": {"volume_Å3_per_atom": 11.34, "density_g_per_cm3": 2.07, "formation_energy_eV_per_atom": -3.309, "band_gap_eV": 7.71, "least_direct_gap_eV": 7.71, "magnetic_order": "none"}, "structure": {"cell": {"a": 13.519, "c": 9.026}, "sites": [["Li", "18f", 0.0127, 0.2069, 0.0843], ["Li", "18f", 0.019, 0.2127, 0.4177], ["Be", "18f", 0.0128, 0.2094, 0.7507], ["F", "18f", 0.0037, 0.3211, 0.7501], ["F", "18f", 0.0738, 0.204, 0.8963], ["F", "18f", 0.0786, 0.2064, 0.6073], ["F", "18f", 0.1027, 0.2147, 0.2501]], "relaxed_in": "BLYP", "starting_structure": "a measured one from the Crystallography Open Database", "before_relaxation": {"space_group": "R-3", "cell": {"a": 13.29, "c": 8.91}, "sites": [["Li", "18f", 0.0163, 0.2073, 0.0849], ["Li", "18f", 0.0215, 0.2154, 0.4184], ["Be", "18f", 0.0155, 0.2117, 0.7507], ["F", "18f", 0.0059, 0.3232, 0.7514], ["F", "18f", 0.075, 0.2035, 0.8959], ["F", "18f", 0.0818, 0.2092, 0.6077], ["F", "18f", 0.1058, 0.2163, 0.2519]]}}, "measured": ["Measured at an unlisted temperature: a = 13.290 Å and c = 8.910 Å (Burns and Gordon, Acta Crystallographica 20, 135, 1966; COD 2310361). The relaxed volume is 4.8% larger. In the measured cell, the relaxed fractional coordinates put every atom within 0.05 Å of its measured place."], "notes_on_the_results": {"notes": ["Relaxed Li₂BeF₄: space group R-3, 42 atoms in the primitive cell, 11.34 Å³ per atom, 2.07 g/cm³", "Neighbours: Li1 and Li2 have 4 F at 1.88 to 1.92 Å [LiF₄ tetrahedron, angles 104 to 117°]. Be has 4 F (2 at 1.57 and 2 at 1.58 Å) [BeF₄ tetrahedron]. F1, F2, F3 and F4 have 1 Be at 1.57 to 1.58 Å and 2 Li at 1.88 to 1.92 Å. The shortest Li–Be distance is 3.01 Å and Li–Li 3.01 Å.", "Formation energy: −3.309 eV per atom, from bcc Li (space group Im-3m), hcp Be (space group P6_3/mmc) and F₂ molecules.", "Magnetism: no moments survive from a start with parallel spins.", "Band gap (BLYP): 7.71 eV, direct, at Γ. The valence bands are as high at a point near k = (0.07, 0, 0.27), to within 0.01 eV. Here k is in the reciprocal axes of the conventional cell."]}, "run_times": {"this_calculation": ["The learned potential PET-MAD, first guess at the structure, which DFT may not use (42 atoms): 11 s on 4 vCPUs (AMD EPYC).", "BLYP single point (42 atoms, 3×3×3 k-mesh, spin-polarised): 11 s on 4 vCPUs (AMD EPYC).", "BLYP single point (42 atoms, 100 k-points): 9 s on 16 vCPUs (Intel Xeon).", "BLYP relaxation (42 atoms, 3×3×3 k-mesh, 6 steps): 6 s on 16 vCPUs (AMD EPYC).", "BLYP single point with band energies, 2 runs (42 atoms, 3×3×3 k-mesh): 9 s (bands at 48 k-points) and 14 s (bands at 22 k-points) on 16 vCPUs (AMD EPYC).", "Together these used 12 vCPU-minutes."]}}